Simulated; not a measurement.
{"layers_of": "CH3O", "formula": "CH3O", "series": "Only the coverage changes.", "face": "NiAl(110)", "about": "Part of a network of reactions for the thermal atomic layer deposition of NiAl on itself. The slab was cut from the crystal at rev-vdW-DF2's lattice (a = 2.881 Å), and is 6.2 Å thick, with its lowest 50% of atoms held and Al and Ni outermost. In rev-vdW-DF2 it had the lowest surface energy of 8 endings of 5 low-index faces that aren't polar, each in its smallest cell, at chemical potentials midway between those of the film's equilibria with its two neighbouring solids. In rev-vdW-DF2's tests of this slab with Cl, CO and an adatom, a finer k-mesh than the energies' moved an energy of adsorption by up to 0.02 eV (1.2%), a wider cell (where the site was the same) by 0.01 eV (1.1%), and more held layers by 0.04 eV (2.9%), where the percentages are of those energies' mean size.", "method": "Plane-wave PAW DFT in our DFT code. rev-vdW-DF2 made the structures and vibrations, from starts that learned potentials proposed, and r²SCAN+rVV10, optB88-vdW and RPBE are single points on those structures. optB88-vdW is close kin to rev-vdW-DF2, so their agreement shows little. RPBE has no dispersion, so it binds large fragments too weakly, to the slab and to each other. A star marks what is adsorbed. Energies are electronic, with no zero-point energy unless they say so. PET-MAD ran with D3 dispersion. The slab is Al32Ni32, with its lowest 32 atoms held, in a cell of 0.94 nm² by 25 Å, with a dipole correction. Its k-mesh is 2×2 shifted for structures and 3×3 for energies, which are extrapolated from a Gaussian smearing of 0.2 eV. Each energy had a search for lower electronic states. rev-vdW-DF2's also tested for a magnet, and the other methods have spin only where it found one. Each layer is the lowest that was found with every copy whole and touching the slab, and with no atom of the slab over about 1.8 Å from its site. It has to repeat with the cell, so an order that doesn't fit is missed. Copies may not come within bonding distance, of about 1.25 single bonds, except by metal, Si or B atoms, or as bare P. Nothing here tests a layer against breaking up, or against a compound of the film.", "known_errors": ["Against 9 binding energies of H, O and small molecules on Ru, Rh and Ir, derived from measurements, the mean absolute error was 0.33 eV (29% of the mean size) in rev-vdW-DF2, 0.49 (43%) in r²SCAN+rVV10, 0.33 (29%) in optB88-vdW and 0.29 (25%) in RPBE. In rev-vdW-DF2, all of them were too strong. RPBE's error is mostly that of NH₃ and two alkanes, which it binds too weakly or not at all. In rev-vdW-DF2, 7 differences between them of over 0.2 eV (0.61 on average) were 25% off, and 100% had the right sign. So rev-vdW-DF2 missed our pass mark (0.2 eV and 25%, with differences under 50% off and 85% right in sign). Trends between faces are barely tested. No measured case had a halogen, a precursor or a large ligand, or was on Mo or a compound.", "Against the 7 densest layers seen in vacuum on Ru and Rh, the mean absolute error was 0.10 of a layer (17% of the mean size) in rev-vdW-DF2, 0.14 (23%) in r²SCAN+rVV10, 0.10 (17%) in optB88-vdW and 0.08 (14%) in RPBE. Ours end where one more molecule binds by under 30 kT, partly at assumed temperatures, and Cl's and Br's were 56% and 31% too dense in rev-vdW-DF2, though slow sticking may limit the measured ones. Against 2 measured falls of binding with coverage on Ru, the mean absolute error was 0.18 eV (41% of the mean size) in rev-vdW-DF2, 0.15 (34%) in r²SCAN+rVV10, 0.18 (40%) in optB88-vdW and 0.07 (16%) in RPBE. So rev-vdW-DF2 met our pass mark (20% in the layers, and 0.2 eV and 50% in the falls). No measured case was of a large ligand, or on Mo or a compound.", "For 42 random fragments and faces, a search twice as long from another seed differed by 0.010 eV a copy on average over 216 counts (4% of their mean change with coverage), and 0.24 at worst, where no atom of the slab had moved by over 0.8 Å. Where one had, it was 0.037 eV a copy on average over 69 counts (11% of their mean change with coverage), and 0.23 at worst.", "In 54 random cases with no spin in the narrower cells, VASP's r²SCAN+rVV10 gave the changes in a copy's mean energy with coverage within 0.011 eV of this program's on average (2.4% of their mean size), and 0.05 eV at worst."], "search": "At each count the learned potential PET-MAD began 64 to 128 relaxations, of ordered and random arrangements and of changes to the lowest. Another learned potential also ranked the lowest, with short anneals. DFT relaxed up to 5 of each count, and a lower one may exist.", "reaction": "CH4(g) + H2O(g) → CH3O* + 1.5 H2(g)", "how_to_read": "A further copy's energy is the mean for those added since the row before. Structures have z from the clean slab's highest atom, and leave out H. Distances between copies leave out H. Only the last listed copy vibrates, with everything else still, and it needn't be a typical one.", "clean_face_in_rev-vdW-DF2": {"sides_Å": [[9.98, 0.0], [-3.33, 9.41]], "repeats_of_its_smallest_cell": 8, "work_function_eV": 4.89, "highest_atoms_Å": "Al 5.82 4.70 -2.10; Al 0.83 4.70 -2.10; Al 4.16 2.35 -2.10; Al 7.48 0.00 -2.10; Al 9.15 2.35 -2.10; Al 2.49 0.00 -2.10; Al 2.49 7.06 -2.10; Al 7.48 7.06 -2.10; Ni 4.99 7.06 -2.13; Ni 0.00 7.06 -2.13; Ni 3.33 4.70 -2.13; Ni 6.65 2.35 -2.13; Ni 8.32 4.70 -2.13; Ni 1.66 2.35 -2.13; Ni 4.99 0.00 -2.13; Ni 9.98 0.00 -2.13; Al 4.16 5.88 0.00; Al -0.83 5.88 0.00; Al 2.49 3.53 0.00; Al 5.82 1.18 0.00; Al 7.48 3.53 0.00; Al 0.83 1.18 0.00; Al 0.83 8.23 0.00; Al 5.82 8.23 0.00; Ni 6.65 5.88 -0.18; Ni 1.66 5.88 -0.18; Ni 4.99 3.53 -0.18; Ni 8.32 1.18 -0.18; Ni 0.00 3.53 -0.18; Ni 3.33 1.18 -0.18; Ni 3.33 8.23 -0.18; Ni -1.66 8.23 -0.18"}, "layers": [{"copies": 1, "per_nm²": 1.1, "each_further_copy_eV": {"rev-vdW-DF2": 0.21, "r²SCAN+rVV10": 0.23, "optB88-vdW": 0.08, "RPBE": 0.98, "range": "0.90 eV, 240% of their mean size (0.15 eV without RPBE)", "signs": "agree"}, "in_rev-vdW-DF2": {"copies_by_their_bonds": {"O to 2 Al and 1 Ni": 1}, "bonds_to_the_slab_Å": {"O–Al": "1.95 to 1.96", "O–Ni": "2.18"}, "mean_bader_charge_e": -0.87, "work_function_eV": 4.26, "largest_move_of_a_slab_atom_Å": 0.13, "the_last_copy's_wavenumbers_cm-1": "81 110 151 201 286 324 952 1123 1143 1404 1436 1439 2935 3021 3027", "structure_Å": "C 5.59 -0.43 2.66; O 5.40 -0.29 1.23"}}, {"copies": 3, "per_nm²": 3.2, "each_further_copy_eV": {"rev-vdW-DF2": 0.16, "r²SCAN+rVV10": 0.21, "optB88-vdW": 0.01, "RPBE": 0.97, "range": "0.96 eV, 284% of their mean size (0.20 eV without RPBE)", "signs": "too near zero to tell"}, "mean_of_all_copies_eV": {"rev-vdW-DF2": 0.18, "r²SCAN+rVV10": 0.22, "optB88-vdW": 0.03, "RPBE": 0.97}, "in_rev-vdW-DF2": {"copies_by_their_bonds": {"O to 2 Al": 3}, "bonds_to_the_slab_Å": {"O–Al": "1.93 to 1.96"}, "to_the_nearest_other_copy_Å": "2.98", "mean_bader_charge_e": -0.89, "work_function_eV": 3.42, "largest_move_of_a_slab_atom_Å": 0.21, "the_last_copy's_wavenumbers_cm-1": "82 135 174 184 285 359 961 1121 1145 1401 1432 1440 2922 3002 3013", "structure_Å": "C 0.81 6.63 2.69; O 0.42 6.80 1.31; C -2.30 5.16 2.79; O -1.74 4.76 1.52; C 7.32 1.73 2.70; O 7.04 2.04 1.31"}}, {"copies": 4, "per_nm²": 4.3, "each_further_copy_eV": {"rev-vdW-DF2": 0.08, "r²SCAN+rVV10": 0.15, "optB88-vdW": -0.09, "RPBE": 0.94, "range": "1.03 eV, 327% of their mean size (0.24 eV without RPBE)", "signs": "differ"}, "mean_of_all_copies_eV": {"rev-vdW-DF2": 0.15, "r²SCAN+rVV10": 0.2, "optB88-vdW": 0.0, "RPBE": 0.97}, "in_rev-vdW-DF2": {"copies_by_their_bonds": {"O to 2 Al": 4}, "bonds_to_the_slab_Å": {"O–Al": "1.93 to 1.94"}, "to_the_nearest_other_copy_Å": "2.95", "mean_bader_charge_e": -0.9, "work_function_eV": 3.16, "largest_move_of_a_slab_atom_Å": 0.21, "the_last_copy's_wavenumbers_cm-1": "96 150 164 207 289 392 961 1120 1147 1402 1432 1439 2919 2998 3009", "structure_Å": "C 0.99 9.88 2.79; O 1.55 9.49 1.52; C 0.84 6.46 2.71; O 0.40 6.77 1.37; C -2.33 5.18 2.79; O -1.77 4.78 1.52; C 7.49 1.76 2.71; O 7.05 2.07 1.38"}}, {"copies": 5, "per_nm²": 5.3, "each_further_copy_eV": {"rev-vdW-DF2": 0.37, "r²SCAN+rVV10": 0.43, "optB88-vdW": 0.21, "RPBE": 1.25, "range": "1.04 eV, 184% of their mean size (0.22 eV without RPBE)", "signs": "agree"}, "mean_of_all_copies_eV": {"rev-vdW-DF2": 0.2, "r²SCAN+rVV10": 0.25, "optB88-vdW": 0.04, "RPBE": 1.02}, "in_rev-vdW-DF2": {"copies_by_their_bonds": {"O to 2 Al": 5}, "bonds_to_the_slab_Å": {"O–Al": "1.95 to 1.98"}, "to_the_nearest_other_copy_Å": "2.96 to 3.69", "mean_bader_charge_e": -0.9, "work_function_eV": 2.89, "largest_move_of_a_slab_atom_Å": 0.25, "the_last_copy's_wavenumbers_cm-1": "91 107 173 189 266 295 968 1114 1135 1395 1429 1448 2908 2979 2987", "structure_Å": "C -2.59 8.79 2.72; O -2.91 9.10 1.35; C 0.99 2.83 2.83; O 1.61 2.39 1.60; C 4.15 4.21 2.72; O 3.75 4.41 1.35; C 4.24 7.59 2.74; O 4.86 7.15 1.51; C 1.15 9.77 2.71; O 1.28 9.68 1.29"}}, {"copies": 6, "per_nm²": 6.4, "each_further_copy_eV": {"rev-vdW-DF2": 0.31, "r²SCAN+rVV10": 0.47, "optB88-vdW": 0.1, "RPBE": 1.16, "range": "1.06 eV, 208% of their mean size (0.37 eV without RPBE)", "signs": "agree"}, "mean_of_all_copies_eV": {"rev-vdW-DF2": 0.22, "r²SCAN+rVV10": 0.28, "optB88-vdW": 0.05, "RPBE": 1.04}, "in_rev-vdW-DF2": {"copies_by_their_bonds": {"O to 2 Al": 6}, "bonds_to_the_slab_Å": {"O–Al": "1.94 to 1.98"}, "to_the_nearest_other_copy_Å": "2.95 to 3.02", "mean_bader_charge_e": -0.9, "work_function_eV": 2.7, "largest_move_of_a_slab_atom_Å": 0.33, "the_last_copy's_wavenumbers_cm-1": "123 164 187 243 279 371 966 1119 1144 1397 1432 1437 2913 2985 3009", "structure_Å": "C 1.34 9.96 2.82; O 1.59 9.54 1.48; C 3.97 4.37 2.88; O 3.36 4.72 1.62; C -2.56 8.72 2.67; O -2.93 9.09 1.33; C 1.00 2.70 2.87; O 1.62 2.34 1.62; C 0.30 6.53 2.84; O 0.04 6.95 1.49; C 4.20 7.76 2.66; O 4.58 7.39 1.33"}}, {"copies": 7, "per_nm²": 7.5, "each_further_copy_eV": {"rev-vdW-DF2": 0.4, "r²SCAN+rVV10": 0.35, "optB88-vdW": 0.22, "RPBE": 1.34, "range": "1.12 eV, 194% of their mean size (0.18 eV without RPBE)", "signs": "agree"}, "mean_of_all_copies_eV": {"rev-vdW-DF2": 0.24, "r²SCAN+rVV10": 0.29, "optB88-vdW": 0.08, "RPBE": 1.09}, "in_rev-vdW-DF2": {"copies_by_their_bonds": {"O to 2 Al": 3, "O to 2 Al and 1 Ni": 3, "O to 1 Al": 1}, "bonds_to_the_slab_Å": {"O–Al": "1.80 to 2.02", "O–Ni": "2.08 to 2.19"}, "to_the_nearest_other_copy_Å": "2.90 to 3.26", "mean_bader_charge_e": -0.88, "work_function_eV": 2.84, "largest_move_of_a_slab_atom_Å": 0.54, "the_last_copy_is_bonded": "O to 2 Al", "the_last_copy's_wavenumbers_cm-1": "74 133 163 177 286 324 968 1112 1139 1401 1435 1439 2903 2965 3010", "structure_Å": "C 1.20 2.69 2.75; O 1.70 2.34 1.45; C 7.66 2.97 3.39; O 7.49 3.83 2.30; C 0.28 6.43 2.84; O -0.03 6.95 1.54; C -2.23 8.89 2.58; O -2.76 9.07 1.25; C 4.24 3.75 2.57; O 3.92 4.20 1.23; C 5.40 6.72 2.70; O 5.49 6.71 1.25; C 5.23 0.02 2.89; O 4.85 0.14 1.51"}}, {"copies": 8, "per_nm²": 8.5, "mean_of_all_copies_eV": {"rev-vdW-DF2": 0.25, "r²SCAN+rVV10": 0.3, "optB88-vdW": 0.07, "RPBE": 1.11}, "in_rev-vdW-DF2": {"copies_by_their_bonds": {"O to 2 Al and 1 Ni": 4, "O to 2 Al": 2, "O to 1 Al": 2}, "bonds_to_the_slab_Å": {"O–Al": "1.76 to 1.99", "O–Ni": "2.14 to 2.15"}, "to_the_nearest_other_copy_Å": "2.85 to 3.25", "mean_bader_charge_e": -0.87, "work_function_eV": 2.83, "largest_move_of_a_slab_atom_Å": 1.41, "the_last_copy_is_bonded": "O to 1 Al", "the_last_copy's_wavenumbers_cm-1": "74 130 140 189 197 401 1118 1144 1159 1436 1446 1448 2840 2873 2888", "structure_Å": "C -2.62 8.68 2.62; O -2.89 9.02 1.25; C 2.69 1.97 2.61; O 2.21 2.08 1.25; C 2.04 5.09 2.59; O 2.76 5.06 1.33; C 8.46 4.71 2.88; O 8.54 4.57 1.46; C 6.38 2.09 2.86; O 6.73 2.14 1.47; C 4.21 8.24 2.57; O 4.47 7.51 1.33; C 0.68 8.13 3.56; O 0.98 8.55 2.27; C 4.98 5.43 4.31; O 5.11 5.19 2.94"}}, {"copies": 9, "per_nm²": 9.6, "mean_of_all_copies_eV": {"rev-vdW-DF2": 0.33, "r²SCAN+rVV10": 0.36, "optB88-vdW": 0.15, "RPBE": 1.24}, "in_rev-vdW-DF2": {"copies_by_their_bonds": {"O to 2 Al and 1 Ni": 4, "O to 2 Al": 2, "O to 1 Al": 2, "O to 1 Al and 2 Ni": 1}, "bonds_to_the_slab_Å": {"O–Al": "1.76 to 2.00", "O–Ni": "2.11 to 2.16"}, "to_the_nearest_other_copy_Å": "2.67 to 3.23", "mean_bader_charge_e": -0.86, "work_function_eV": 2.76, "largest_move_of_a_slab_atom_Å": 1.38, "the_last_copy_is_bonded": "O to 1 Al and 2 Ni", "the_last_copy's_wavenumbers_cm-1": "193 217 261 302 321 423 1000 1120 1124 1395 1440 1451 2970 3029 3100", "structure_Å": "C -2.54 8.35 2.54; O -2.84 8.88 1.24; C 2.90 1.99 2.57; O 2.33 2.09 1.25; C 2.04 5.20 2.59; O 2.73 5.09 1.32; C 8.18 5.01 2.96; O 8.42 4.66 1.59; C 6.19 2.15 2.93; O 6.67 2.18 1.57; C 4.24 8.28 2.56; O 4.46 7.53 1.33; C 0.75 8.14 3.59; O 1.01 8.52 2.27; C 4.78 5.40 4.32; O 5.01 5.25 2.95; C -0.32 2.17 2.54; O -0.34 2.03 1.13"}}, {"copies": 11, "per_nm²": 11.7, "mean_of_all_copies_eV": {"rev-vdW-DF2": 0.65, "r²SCAN+rVV10": 0.69, "optB88-vdW": 0.46, "RPBE": 1.63}, "in_rev-vdW-DF2": {"copies_by_their_bonds": {"O to 1 Al": 4, "O to 2 Al": 3, "O to 1 Al and 1 Ni": 2, "O to 2 Al and 1 Ni": 2}, "bonds_to_the_slab_Å": {"O–Al": "1.74 to 1.98", "O–Ni": "1.99 to 2.15"}, "to_the_nearest_other_copy_Å": "2.60 to 2.83", "mean_bader_charge_e": -0.84, "work_function_eV": 3.13, "largest_move_of_a_slab_atom_Å": 1.63, "the_last_copy_is_bonded": "O to 1 Al", "the_last_copy's_wavenumbers_cm-1": "91 158 190 242 302 404 1149 1156 1185 1440 1442 1451 2821 2842 2854", "structure_Å": "C 0.25 8.20 3.84; O 0.28 8.08 2.45; C 8.48 2.13 2.49; O 7.66 2.32 1.32; C 7.45 6.19 2.50; O 7.71 5.31 1.37; C 0.12 5.23 2.93; O 0.38 4.96 1.52; C 2.71 9.41 2.72; O 2.32 9.43 1.33; C 3.41 5.63 2.97; O 3.13 5.11 1.66; C 6.04 3.64 4.32; O 6.09 3.98 2.98; C 7.75 9.50 2.55; O 7.33 9.20 1.19; C 5.28 8.17 3.76; O 5.15 8.11 2.38; C 3.93 2.26 2.39; O 3.31 2.55 1.13; C 1.54 2.85 4.34; O 1.49 3.02 2.97"}}, {"copies": 12, "per_nm²": 12.8, "mean_of_all_copies_eV": {"rev-vdW-DF2": 0.75, "r²SCAN+rVV10": 0.78, "optB88-vdW": 0.55, "RPBE": 1.78}, "in_rev-vdW-DF2": {"copies_by_their_bonds": {"O to 2 Al": 4, "O to 1 Al": 4, "O to 2 Al and 1 Ni": 2, "O to 1 Al and 2 Ni": 2}, "bonds_to_the_slab_Å": {"O–Al": "1.76 to 2.04", "O–Ni": "2.08 to 2.17"}, "to_the_nearest_other_copy_Å": "2.59 to 2.71", "mean_bader_charge_e": -0.84, "work_function_eV": 3.09, "largest_move_of_a_slab_atom_Å": 1.61, "the_last_copy_is_bonded": "O to 2 Al", "the_last_copy's_wavenumbers_cm-1": "248 270 337 421 474 511 957 1114 1178 1421 1451 1475 3025 3095 3164", "structure_Å": "C 7.46 1.04 2.51; O 6.98 1.68 1.29; C 7.77 3.87 3.11; O 7.94 4.27 1.74; C 2.30 0.25 2.38; O 1.92 0.51 1.01; C 5.79 5.75 2.51; O 5.32 6.38 1.29; C 0.54 2.19 4.09; O 0.37 2.13 2.71; C 3.24 6.84 4.41; O 3.34 6.88 3.03; C -1.13 6.90 4.09; O -1.29 6.83 2.71; C 0.63 4.96 2.38; O 0.26 5.21 1.02; C 6.10 8.58 3.11; O 6.27 8.98 1.74; C 4.90 2.13 4.41; O 5.00 2.18 3.03; C 1.52 8.78 3.01; O 1.54 9.24 1.65; C 3.18 4.08 3.02; O 3.21 4.54 1.65"}}], "denser_layers": "With 13 copies PET-MAD's relaxations left no such layer: one of the slab's atoms left its site (55 starts); two copies came within bonding distance (8 starts); a copy broke up (1 start). DFT didn't try that count. So the last row is where the search ended, and a real layer may saturate before or after it.", "lower_structures": ["In rev-vdW-DF2, with 11 in the cell, a start in which one of the slab's atoms left its site ended 0.60 eV a cell lower, so that layer is at best metastable.", "In rev-vdW-DF2, with 12 in the cell, a start in which one of the slab's atoms left its site ended 0.41 eV a cell lower, so that layer is at best metastable."], "whether_the_methods_agree_on_further_copies": {"margin_eV": 0.05, "on_each_member's_sign": {"agree": 4, "disagree": 1, "too_close_to_tell": 1}, "on_each_pair's_order": {"agree": 8, "disagree": 2, "too_close_to_tell": 5}}, "doubts": ["Some of these results are doubtful; see the notes after them."], "notes_on_the_results": {"doubts": ["With 8, 9, 11, 12 in the cell, atoms of the slab move by up to 1.6 Å, which the listed structures don't show. So those energies include a lifting of atoms or a rebuilding of the face, which wasn't searched for itself. They can lie several eV a cell above the lowest, so no further copy's energy is listed between such a row and the next."]}, "run_times": ["a search for a fragment's layers with the learned potential PET-MAD (144 atoms): 4,024 s on 16 vCPUs (AMD EPYC).", "anneals by molecular dynamics, and relaxations with a learned potential, and not DFT, 10 runs (69 to 124 atoms): 80 to 150 s each on one shared H100.", "relaxations with a learned potential, and not DFT, 10 runs (69 to 124 atoms): 1 to 7 s each on one shared H100.", "rev-vdW-DF2 relaxation of a slab in our DFT code, 43 runs (64 to 124 atoms): 23 to 308 s each on 16 vCPUs (AMD EPYC, Intel Xeon).", "rev-vdW-DF2 single point on a slab in our DFT code, with a search for lower electronic states, 12 runs (64 to 124 atoms): 12 to 203 s each on 16 vCPUs (AMD EPYC).", "r²SCAN+rVV10 single point on a slab in our DFT code, with a search for lower electronic states, 11 runs (64 to 124 atoms): 68 to 116 s each on 16 vCPUs (AMD EPYC).", "optB88-vdW single point on a slab in our DFT code, with a search for lower electronic states, 11 runs (64 to 124 atoms): 25 to 53 s each on 16 vCPUs (AMD EPYC).", "RPBE single point on a slab in our DFT code, with a search for lower electronic states, 11 runs (64 to 124 atoms): 17 to 37 s each on 16 vCPUs (AMD EPYC).", "rev-vdW-DF2 force constants of an adsorbate by finite differences in our DFT code, 10 runs (69 to 124 atoms): 226 to 428 s each on 16 vCPUs (AMD EPYC)."]}